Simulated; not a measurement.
{"material": "Pm-3m ThTe(110) on P6₃mc MoN(10-10)", "family": "joints between two conductors", "design": {"substrate": "MoN", "film": "ThTe", "fit": 1}, "method": "One abrupt interface between two stoichiometric slabs in vacuum, at 0 K, with the film strained to the substrate. Indices are on the axes of each space group's standard setting. Each crystal was relaxed beforehand in r²SCAN+rVV10 in VASP. The learned potential PET-MAD ranked its faces and endings, and with D3 chose the arrangement, and but for magnetic metals and some other magnets set the film's thinning and inner displacements and each slab's far face, which DFT holds as they are. r²SCAN+rVV10 in our DFT code (PAW, 480 eV, dipole correction) relaxed up to 6 Å on each side of the interface, and the same atoms of each slab alone, for up to three pairs of endings. The values are those of the pair with the highest work of separation less the cost of its two cuts, which is the potential's less what the bare slabs gain in DFT.", "check_against_measurements": {"summary": "The works were compared with published values for 30 pairs. The 6 pairs of solid elements, whose values rest on estimated surface energies, were 0.27 J/m² off (root mean square), but the 24 of a metal on a carbide, nitride or boride, mostly measured as liquid drops and then raised by 28% (the median by which the solid metals' calculated surface energies exceed their liquids' measured surface tensions), were 1.3 J/m² too high on average, and their differences hardly beat predicting none (1.15 against 1.26 J/m²). The work functions of 41 faces, nearly all of elements, were 0.31 eV off, and 0.11 eV too low on average. Works between other compounds, and the distance, are unchecked. About a fifth of the library was added after this comparison: most of its magnets, ordered alloys and semimetals, every crystal of over 24 atoms, and those with Pr, Nd or a noble gas.", "properties": {"work of separation": {"bar": "missed, with an error in a change of 1.18 J/m², against a bar of 0.45 and 1.44 for predicting no change", "least_change_taken_as_resolved": "1.45 J/m²"}, "contact potential": {"bar": "missed, with an error in a change of 0.41 eV, against a bar of 0.30 and 0.82 for predicting no change", "least_change_taken_as_resolved": "0.45 eV"}}}, "warnings": ["Nothing tests how far the two crystals would react in time, or whether this interface could be grown. Other faces, endings or oxygen contents can give very different values."], "substrate": {"formula": "MoN", "space_group": "P6_3mc", "lattice_lengths_A": [5.733, 5.733, 5.637], "face": "(10-10)", "cells_in_the_ending": 1, "outer_planes_before_relaxing": "N₂, Mo₄ at 0.8 Å, N₂ at 1.7 Å, N₂ at 2.5 Å", "on_the_relaxed_bare_face": "each element's outermost atom lies at a depth of 0.0 Å for N and 0.7 Å for Mo", "bare_work_function_eV": 4.39}, "film": {"formula": "ThTe", "space_group": "Pm-3m", "lattice_lengths_A": [3.852, 3.852, 3.852], "face": "(110)", "cells_in_the_ending": 1, "outer_planes_before_relaxing": "ThTe, ThTe at 2.7 Å", "on_the_relaxed_bare_face": "each element's outermost atom lies at a depth of 0.0 Å for Te and 0.3 Å for Th", "note": "The lattice lengths are the unstrained crystal's, and the bare levels the strained film's.", "bare_work_function_eV": 2.66}, "fit": "3 cells of ThTe(110) on 2 of MoN(10-10), with [1-10] along [0001], in 64.6 Å² and 126 atoms; the film is strained by +3.5% and −0.8% in the plane and −0.9% along its normal", "values": {"work_of_separation_J_per_m2": 3.13, "shortest_distance_across_A": 2.17, "contact_potential_eV": -1.74}, "standard_errors": {"contact_potential_eV": 0.01}, "definitions": {"work_of_separation_J_per_m2": "The energy to part the interface into two relaxed slabs, with the film still strained.", "shortest_distance_across_A": "The shortest distance between an atom of the substrate and one of the film.", "contact_potential_eV": "The film's work function less the substrate's, on the bare faces that join.", "standard_errors": "Rough allowances for tied endings, a field in a slab, charge in r²SCAN's bands or a semimetal's gap on the k-mesh. They aren't statistical, and leave out the method's own error."}, "search": ["the learned potential PET-MAD, with D3's dispersion, relaxed 32 placings of 2 pairs of endings, and has a work of separation of 2.86 J/m² for this one", "MoN ends, before relaxing and in one cell of its face, in N₂, Mo₄ at 0.8 Å, N₂ at 1.7 Å, N₂ at 2.5 Å", "ThTe ends, before relaxing and in one cell of its face, in ThTe, ThTe at 2.7 Å"], "other_endings": ["in the same DFT with MoN ending in another arrangement of the same planes, which ranks 0.01 J/m² behind: contact potential −1.75 eV and work of separation 3.12 J/m², with a bare work function of 4.41 eV for MoN and Th–N nearest across (its joined cell's furthest atom, of Th, moved 0.17 Å)", "another pair of endings ties with the first, in this ranking or in the potential's alone, so its values could have come first"], "bonding": "shortest distance across 2.17 Å (Th–N, the film's atom first); contacts within 1.17 times their covalent radii and 0.7 Å of both atoms' shortest: Th–N 7.7 per nm² at 2.17–2.63 Å, Te–Mo 7.7 per nm² at 3.11–3.24 Å", "structure": {"cell_A": [[5.637, 0.0, 0.0], [0.0, 11.467, 0.0], [0.0, 0.0, 40.32]], "symbols": "N N Mo Mo Mo Mo N N N N Mo Mo Mo Mo N N N N Mo Mo Mo Mo N N N N Mo Mo Mo Mo N N N N Mo Mo Mo Mo N N N N Mo Mo Mo Mo N N N N Mo Mo Mo Mo N N N N Mo Mo Mo Mo N N N N Mo Mo Mo Mo N N N N Mo Mo Mo Mo N N N N Mo Mo Mo Mo N N N N Mo Mo Mo Mo N N Th Te Th Te Th Te Th Te Th Te Th Te Th Te Th Te Th Te Th Te Th Te Th Te Th Te Th Te Th Te", "substrate_atoms": 96, "positions_from_the_learned_potential_A": [[4.26, 2.86, 6.9], [4.22, 11.46, 6.89], [5.54, 4.35, 7.64], [5.55, 1.38, 7.64], [2.9, 1.47, 7.66], [2.9, 4.26, 7.66], [1.39, 2.86, 8.12], [1.44, 11.46, 8.13], [4.24, 4.29, 9.21], [4.24, 1.43, 9.21], [2.78, 2.87, 9.9], [2.8, 11.46, 9.94], [0.05, 0.0, 9.94], [0.02, 2.86, 10.02], [1.44, 4.3, 10.81], [1.45, 1.43, 10.81], [4.29, 5.73, 11.62], [4.11, 2.87, 11.63], [0.01, 1.55, 12.42], [0.01, 4.18, 12.42], [2.83, 4.42, 12.55], [2.83, 1.32, 12.55], [1.28, 5.73, 13.31], [1.46, 2.87, 13.31], [4.27, 1.43, 14.14], [4.27, 4.3, 14.14], [2.83, 0.0, 14.83], [2.79, 2.87, 14.97], [5.61, 2.87, 14.97], [0.01, 0.0, 15.1], [1.46, 1.43, 15.79], [1.43, 4.3, 15.82], [4.28, 2.87, 16.64], [4.09, 11.47, 16.6], [5.6, 4.39, 17.48], [5.64, 1.32, 17.37], [2.84, 1.54, 17.49], [2.81, 4.19, 17.5], [1.29, 2.85, 18.28], [1.46, 11.45, 18.21], [4.17, 4.32, 19.18], [4.33, 1.43, 19.13], [2.81, 2.75, 19.8], [2.8, 0.09, 19.78], [0.08, 11.39, 19.79], [0.01, 3.0, 19.97], [1.59, 4.33, 20.58], [1.37, 1.47, 20.69], [4.26, 8.59, 6.9], [4.22, 5.73, 6.89], [5.54, 10.08, 7.64], [5.55, 7.12, 7.64], [2.9, 7.2, 7.66], [2.9, 9.99, 7.66], [1.39, 8.6, 8.12], [1.44, 5.73, 8.13], [4.24, 10.03, 9.21], [4.24, 7.16, 9.21], [2.78, 8.6, 9.9], [2.8, 5.72, 9.94], [0.05, 5.73, 9.94], [0.02, 8.59, 10.02], [1.44, 10.03, 10.81], [1.45, 7.16, 10.81], [4.29, 11.47, 11.62], [4.11, 8.6, 11.63], [0.01, 7.28, 12.42], [0.01, 9.92, 12.42], [2.83, 10.15, 12.55], [2.83, 7.05, 12.55], [1.28, 11.47, 13.31], [1.46, 8.6, 13.31], [4.27, 7.17, 14.14], [4.27, 10.03, 14.14], [2.83, 5.73, 14.83], [2.79, 8.6, 14.97], [5.61, 8.6, 14.97], [0.01, 5.73, 15.1], [1.46, 7.16, 15.8], [1.44, 10.03, 15.79], [4.27, 8.59, 16.62], [4.1, 5.72, 16.63], [5.61, 10.12, 17.39], [5.63, 7.06, 17.39], [2.83, 7.25, 17.52], [2.81, 9.92, 17.46], [1.29, 8.6, 18.26], [1.45, 5.73, 18.27], [4.18, 10.09, 19.11], [4.33, 7.23, 19.15], [2.81, 8.57, 19.78], [2.82, 5.91, 19.83], [0.05, 5.63, 19.86], [0.02, 8.8, 19.94], [1.52, 10.05, 20.79], [1.32, 7.2, 20.58], [1.43, 0.24, 33.12], [4.25, 2.16, 33.43], [4.25, 0.25, 30.67], [1.43, 2.15, 30.61], [1.43, 0.24, 27.96], [4.25, 2.15, 27.96], [4.26, 0.25, 25.29], [1.42, 2.13, 25.33], [1.47, 0.2, 22.6], [4.21, 2.25, 22.54], [1.43, 4.07, 33.12], [4.25, 5.98, 33.43], [4.25, 4.07, 30.67], [1.43, 5.97, 30.61], [1.43, 4.06, 27.96], [4.25, 5.97, 27.96], [4.22, 4.07, 25.31], [1.41, 6.0, 25.3], [1.34, 4.03, 22.74], [4.22, 5.95, 22.55], [1.43, 7.89, 33.12], [4.25, 9.8, 33.43], [4.25, 7.89, 30.67], [1.43, 9.8, 30.61], [1.43, 7.89, 27.96], [4.25, 9.8, 27.96], [4.27, 7.88, 25.31], [1.45, 9.81, 25.35], [1.45, 7.97, 22.65], [4.31, 9.71, 22.54]], "relaxed_positions_A": [[4.26, 2.86, 6.9], [4.22, 11.46, 6.89], [5.54, 4.35, 7.64], [5.55, 1.38, 7.64], [2.9, 1.47, 7.66], [2.9, 4.26, 7.66], [1.39, 2.86, 8.12], [1.44, 11.46, 8.13], [4.24, 4.29, 9.21], [4.24, 1.43, 9.21], [2.78, 2.87, 9.9], [2.8, 11.46, 9.94], [0.05, 0.0, 9.94], [0.02, 2.86, 10.02], [1.44, 4.3, 10.81], [1.45, 1.43, 10.81], [4.29, 5.73, 11.62], [4.11, 2.87, 11.63], [0.01, 1.55, 12.42], [0.01, 4.18, 12.42], [2.83, 4.42, 12.55], [2.83, 1.32, 12.55], [1.28, 5.73, 13.31], [1.46, 2.87, 13.31], [4.27, 1.43, 14.14], [4.27, 4.3, 14.14], [2.83, 0.0, 14.83], [2.79, 2.87, 14.97], [5.61, 2.87, 14.97], [0.01, 0.0, 15.1], [1.47, 1.44, 15.81], [1.44, 4.29, 15.81], [4.26, 2.86, 16.62], [4.11, 11.46, 16.62], [5.64, 4.37, 17.45], [5.64, 1.32, 17.4], [2.84, 1.51, 17.52], [2.84, 4.21, 17.54], [1.32, 2.84, 18.29], [1.43, 11.46, 18.24], [4.17, 4.29, 19.2], [4.33, 1.41, 19.14], [2.8, 2.74, 19.79], [2.81, 0.07, 19.75], [0.05, 11.33, 19.83], [0.03, 2.99, 19.92], [1.6, 4.31, 20.61], [1.36, 1.42, 20.67], [4.26, 8.59, 6.9], [4.22, 5.73, 6.89], [5.54, 10.08, 7.64], [5.55, 7.12, 7.64], [2.9, 7.2, 7.66], [2.9, 9.99, 7.66], [1.39, 8.6, 8.12], [1.44, 5.73, 8.13], [4.24, 10.03, 9.21], [4.24, 7.16, 9.21], [2.78, 8.6, 9.9], [2.8, 5.72, 9.94], [0.05, 5.73, 9.94], [0.02, 8.59, 10.02], [1.44, 10.03, 10.81], [1.45, 7.16, 10.81], [4.29, 11.47, 11.62], [4.11, 8.6, 11.63], [0.01, 7.28, 12.42], [0.01, 9.92, 12.42], [2.83, 10.15, 12.55], [2.83, 7.05, 12.55], [1.28, 11.47, 13.31], [1.46, 8.6, 13.31], [4.27, 7.17, 14.14], [4.27, 10.03, 14.14], [2.83, 5.73, 14.83], [2.79, 8.6, 14.97], [5.61, 8.6, 14.97], [0.01, 5.73, 15.1], [1.47, 7.17, 15.81], [1.45, 10.03, 15.8], [4.26, 8.58, 16.62], [4.12, 5.71, 16.62], [5.64, 10.1, 17.39], [5.63, 7.06, 17.4], [2.83, 7.22, 17.52], [2.83, 9.93, 17.5], [1.31, 8.58, 18.26], [1.43, 5.73, 18.26], [4.18, 10.04, 19.14], [4.33, 7.2, 19.15], [2.81, 8.53, 19.76], [2.81, 5.86, 19.79], [0.04, 5.6, 19.85], [0.03, 8.77, 19.91], [1.52, 10.02, 20.82], [1.33, 7.15, 20.62], [1.46, 0.32, 33.21], [4.28, 2.23, 33.52], [4.28, 0.32, 30.77], [1.46, 2.22, 30.7], [1.46, 0.31, 28.06], [4.28, 2.22, 28.06], [4.3, 0.32, 25.36], [1.46, 2.2, 25.41], [1.52, 0.25, 22.59], [4.22, 2.3, 22.59], [1.46, 4.14, 33.21], [4.28, 6.05, 33.52], [4.28, 4.14, 30.77], [1.46, 6.05, 30.7], [1.46, 4.14, 28.06], [4.28, 6.05, 28.06], [4.23, 4.14, 25.37], [1.45, 6.07, 25.37], [1.36, 4.1, 22.76], [4.23, 6.02, 22.59], [1.46, 7.96, 33.21], [4.28, 9.87, 33.52], [4.28, 7.96, 30.77], [1.46, 9.87, 30.7], [1.46, 7.96, 28.06], [4.28, 9.87, 28.06], [4.3, 7.96, 25.36], [1.48, 9.88, 25.44], [1.51, 8.09, 22.62], [4.33, 9.84, 22.67]], "largest_force_eV_per_A": 0.061}, "run_times": ["structure search with the learned potential PET-MAD and D3 (126 atoms): 239 s on 16 vCPUs (AMD EPYC).", "r²SCAN+rVV10 relaxation of a slab in our DFT code, 5 runs (30 to 126 atoms): 58 to 937 s each on 16 vCPUs (Intel Xeon).", "r²SCAN+rVV10 single point of a slab in our DFT code, 5 runs (30 to 126 atoms): 36 to 483 s each on 16 vCPUs (Intel Xeon)."]}